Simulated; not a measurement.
{"title": "A matched pair for the selective deposition of Ru: Ru(EtCp)₂, with BuSH as the inhibitor, on Ru(0001) and on chlorinated Si₃N₄", "precursor": "Ru(EtCp)₂ [bis(ethylcyclopentadienyl)ruthenium]", "inhibitor": "BuSH [butanethiol]", "co-reactant": "H₂ [hydrogen]", "series": ["Selective deposition: Ru(EtCp)₂ [bis(ethylcyclopentadienyl)ruthenium], after BuSH [butanethiol], on two surfaces. The first is bare Ru(0001), and the second is each member in turn"], "method": "Plane-wave PAW DFT, on periodic slabs. Learned potentials quenched any glass and proposed the poses and paths, and r²SCAN+rVV10 refined the lowest, so it gives the structures, bond lengths and charges. The other functionals' energies are single points on those structures, with hybrids only where the slab has a gap. A lower pose or path may exist, and only a few sorts of first reaction were searched. On a layer those were up to three sorts at what is left of the surface, and one attack on the inhibitor.", "known_errors": "Such calculations failed our test of whether they predict a measured selectivity. A kinetic rule, which we fixed beforehand, turned their energies into a call of growth on one surface, on the other, or with no selectivity. It was right for 22 of 50 published cases (44%), where always saying “no selectivity” is right for 25. Of the 25 selective cases it got 6 and had 3 backwards, and it called 9 of the other 25 selective. Where all the functionals agreed it was right for 19 of 38. On 24 further cases it got 11, as does that same guess. This tests the slabs, the energies and that rule together, and says nothing of any one energy's accuracy. The simpler comparisons of rates that are given here weren't tested themselves, and neither they nor the methods' agreement should be read as a forecast of whether or where a film grows. Each surface is one small, ideal patch, which is taken to stay as it is. A rate is that of the most reactive site that was found, however scarce, so a face with few such sites can seem as reactive as one with many. Steps, grain boundaries, dirt, later reactions, the precursor's decomposition in the gas and the growth of nuclei are left out, so a ratio of first steps' rates isn't a film's selectivity. This method's transition states missed our check against measurements: r²SCAN+rVV10 put 18 of 19, mostly of small molecules on silicon and metals, lower against the gas than experiments do, and was off by 0.38 eV on average (76% of their mean size, or 3.7 decades in a rate at 250 °C), and rev-vdW-DF2 by 0.30 eV (59%). A second check judged r²SCAN+rVV10's mean errors by pass marks that we fixed beforehand. Its measurements are mostly of small molecules, and its desorptions mostly of weakly bound ones, near 200 K. The 55 free-energy barriers to desorption from metals were 22% off, mostly too high, which passes, but is no better than guessing one value for all (rev-vdW-DF2 was 30% off, mostly too low, and misses). Without Au and Ag r²SCAN+rVV10's error is 32%, which would miss. The 31 on bare oxides and graphite were 18% off, which passes (rev-vdW-DF2 was 29% off, and misses). The 20 prefactors of desorption were 1.5 decades off, mostly too high, which only just passes, but is no better than guessing one value for all. The 16 free-energy barriers to a first reaction on metals were 26% off, mostly too low, which misses (rev-vdW-DF2 was 26% off, mostly too low, and misses). The 14 free-energy barriers to a layer's decomposition on metals were 51% off, mostly too high, which misses, and is no better than guessing one value for all (rev-vdW-DF2 was 50% off, and misses). The worst was four times too high, in a perfect layer that left its fragments no free site, and 3 more layers gave no value. The 10 chances that a precursor reacts at a collision were 4.2 decades off, too high in 8, which misses, and is no better than guessing one value for all (rev-vdW-DF2 was 4.0 decades off, too high in 8, and misses). About half of those references are our estimates from the dose that saturates a face, whereas the calculation is for its best site. The 12 chances that H₂ or CH₄ reacts at a collision with a metal were 1.6 decades off, too high in 12, which passes (rev-vdW-DF2 was 1.0 decades off, too high in 10, and passes). The 43 full layers' densities were 27% off, which misses. On metals the outcome was right for 42 of 43 molecules that react on heating, and 18 of 27 that leave whole, which misses. Another 5 of its slowest cases hadn't ended. No rate was checked for a precursor of Mo, Ru or Hf, on a native oxide, or for any precursor on a layer.", "definitions": "Energies are electronic ones, in eV, with no zero-point term. A binding energy, a top and a reaction energy count from the surface and the molecule apart, and are negative where they lie lower. A reaction's top is its highest saddle, or what stands in for one, and its products may lie higher still. Its barrier is that top above the whole molecule's bound state, as it's given. No barrier was searched between that state and the gas or a path's start, so the desorption barrier is taken as the binding's size. A reaction's values are those of the site where its path was followed, and its product may lie lower at another. A table of the fastest reaction's rates takes each method's own fastest at each temperature. But on a layer each reaction's way in from the gas was followed too, and gives the top where it's the harder step. A layer's loss counts from the intact layer, with any co-reactant apart. It's that of one of the better-held molecules, so a weaker one may go sooner, and the last ones later. A method that has no value for it is given r²SCAN+rVV10's in the fates. Those and the uptakes are a freshly dosed layer's, before any co-reactant. A star marks what is bound to the surface, and ·H a molecule or ligand that has taken up a hydrogen.", "rates": {"about": "Rates are by transition-state theory, from each named method's energies on r²SCAN+rVV10's structures, with a value for each temperature. The spread is the range of the methods' logarithms. rev-vdW-DF2 and optB88-vdW are close kin, so their agreement shows little. Gases are ideal, with their translation, rigid rotation, symmetry number and spin. Calculated vibrations are r²SCAN+rVV10's harmonic ones, of the whole molecule and of the surface's light atoms that it engages. A small imaginary one counts as real, and any under 50 cm⁻¹ is raised to that. Estimated vibrations come from a rule of ours, which turns a gas's rigid motions into soft vibrations and is fitted to calculated ones, so their prefactors are only typical ones. On 919 calculated states, most of them outside that fit, it misses the free energy's thermal part by 12% on average (about 13-fold in a rate at 280 °C), and by far more with bulky ligands, so it's shifted to match a like calculated state where there is one. For a bulky precursor that is bonded or reacting on an insulator's layer, that shift instead comes from fits of ours to how tightly its structure is held, made on about 4,000 calculated states. With each face left out in turn, they miss those states' thermal part by 5% on average (about threefold in a rate at 250 °C). They're less sure in the most crowded states, and at a top that is no saddle. On a conductor's layer the same fits are used, and are less sure, since they were made on insulators. They're corrected there by half of their mean miss on the clean face, for that precursor or else for others. Every site is taken to cover 0.2 nm², to match the calculated one, to ignore its neighbours and to trap each molecule that strikes it while it's empty. Desorption follows from that by detailed balance. “At once” marks a constant over kT/h, about 10¹³ s⁻¹, where this theory fails and no spread is given. A reaction's rate is how fast an unreacted site is converted for good, if that were its only reaction. A product can fall back until its by-product leaves, or until a further step uses it up, which is assumed to take a second. Only the time that a site spends unreacted is counted, so a rate can exceed that step's. A layer's group that leaves as a molecule counts as lost only once it's in the gas. An H atom that splits off an arriving molecule on a metal is assumed not to return. The rate includes the wait for a molecule, so it can't exceed the collisions, and methods that all reach that limit may still differ on the barrier. Tunnelling, other conformers and a weakly bound molecule's free gliding are left out, so the spread isn't the whole error. These are single steps on an ideal face, and not rates of growth.", "celsius": [150, 250, 350], "pressures_Pa": {"precursor": 10, "inhibitor": 100, "co-reactant": 100}}, "surfaces": {"Ru(0001)": {"is": "bare Ru(0001)", "work_function_eV": {"r²SCAN+rVV10": 5.15}}, "chlorinated Si₃N₄": {"is": "β-Si₃N₄(0001) with 6.0 Cl and 6.0 NH per nm²", "note": "The crystal's own narrow channels run straight through the slab, to its held back. Its lowest empty level lies at its back.", "slab's_band_edges_from_the_vacuum_eV": {"r²SCAN+rVV10": {"highest_filled": -6.46, "lowest_empty": -1.82}, "HSE06-D3(BJ)": {"highest_filled": -7.08, "lowest_empty": -2.04}}}}, "precursor_on_the_clean_surfaces": {"Ru(0001)": {"cell": "1.01 nm², 64 atoms before the gas, 3×3 k-points and 510 eV", "doubts": ["Some of these results are doubtful; see the notes after them."], "whole_molecule": {"held_by": "3 bonds between its Ru and the face's Ru and 5 bonds between its C and the face's Ru", "shortest_distances_Å": {"its Ru to the face's Ru": 2.56, "its C to the face's Ru": 2.14}, "its_most_stretched_bond": "Ru–C, by 114%", "bader_charge_of_the_bound_molecule_e": -0.38, "binding_energy_eV": {"r²SCAN+rVV10": -3.15, "rev-vdW-DF2": -2.7, "optB88-vdW": -2.62, "spread": "0.53 eV (17%)"}, "vibrations": "calculated", "desorption": {"log10_prefactor_per_second_at_250_C": 18.1, "log10_rate_constant_per_second": {"r²SCAN+rVV10": [-20.3, -13.0, -8.0], "rev-vdW-DF2": [-15.0, -8.6, -4.3], "optB88-vdW": [-14.0, -7.9, -3.7], "spread": [6.3, 5.1, 4.3]}}}, "fastest_reaction_by_r²SCAN+rVV10_at_250_C": {"equation": "Ru(EtCp)₂ → C₁₄H₁₇Ru* + H*, by C–H scission", "doubts": ["Its top is the highest structure on the lowest way through all that DFT's search calculated, and may be no true saddle.", "Some of these results are doubtful; see the notes after them."], "sort": "scission of one of its C–H bonds", "lengths_at_its_top_Å": {"C–H, parting": 1.44}, "bader_charge_of_the_gas's_atoms_at_its_end_e": -0.59, "reaction_energy_eV": {"r²SCAN+rVV10": -3.94, "rev-vdW-DF2": -3.44, "optB88-vdW": -3.31, "spread": "0.63 eV (16%)"}, "vibrations": "calculated", "log10_prefactor_per_second_at_250_C": 13.0, "notes_on_the_results": {"doubts": ["An approximate top stands in for its transition state, so its rate is rough.", "On its path the molecule comes near its periodic image, so the values include that contact."]}}, "other_reactions": [{"equation": "Ru(EtCp)₂ → Ru(EtCp)* + EtCp*", "no_result": "DFT followed it, but its top, its product or its rate was unsound, so its values are left out. As calculated it wasn't clearly faster than those that are given, though it might be."}], "notes_on_the_results": {"doubts": ["The bound molecule comes within 2.3 Å of its periodic image, so its energy includes that contact.", "The bound molecule has a bond far longer than in the gas (Ru–C, by 114%), so it's only loosely called whole. Its binding, and the barriers that count from it, are those of a molecule that has already opened or partly come apart."]}}, "chlorinated Si₃N₄": {"cell": "1.50 nm², 141 atoms before the gas, 1×1 k-points and 510 eV", "whole_molecule": {"held_by": "no bond or hydrogen bond, going by distances", "shortest_distances_Å": {"its H to the face's Cl": 2.8}, "bader_charge_of_the_bound_molecule_e": 0.0, "binding_energy_eV": {"r²SCAN+rVV10": -0.57, "rev-vdW-DF2": -0.53, "optB88-vdW": -0.78, "HSE06-D3(BJ)": -0.68, "ωB97M-V": -0.67, "spread": "0.25 eV (44%)"}, "vibrations": "calculated", "desorption": {"log10_prefactor_per_second_at_250_C": 17.1, "log10_rate_constant_per_second": {"r²SCAN+rVV10": [11.7, 12.7, "at once"], "rev-vdW-DF2": [12.1, "at once", "at once"], "optB88-vdW": [9.2, 10.7, 11.7], "HSE06-D3(BJ)": [10.3, 11.6, 12.5], "ωB97M-V": [10.5, 11.7, 12.6], "spread": [2.9, null, null]}}}, "reactions": [{"equation": "N–H* + Ru(EtCp)₂ → N–Ru(EtCp)* + EtCpH", "notes_on_the_results": {"doubts": ["No path was found."]}}]}}, "inhibitor_on_the_clean_surfaces": {"Ru(0001)": {"cell": "1.01 nm², 64 atoms before the gas, 3×3 k-points and 510 eV", "whole_molecule": {"held_by": "2 bonds between its S and the face's Ru", "shortest_distances_Å": {"its S to the face's Ru": 2.3}, "bader_charge_of_the_bound_molecule_e": -0.01, "binding_energy_eV": {"r²SCAN+rVV10": -2.08, "rev-vdW-DF2": -1.77, "optB88-vdW": -1.71, "spread": "0.37 eV (18%)"}, "vibrations": "calculated", "desorption": {"log10_prefactor_per_second_at_250_C": 18.3, "log10_rate_constant_per_second": {"r²SCAN+rVV10": [-5.8, -1.2, 1.9], "rev-vdW-DF2": [-2.1, 1.8, 4.5], "optB88-vdW": [-1.4, 2.4, 4.9], "spread": [4.4, 3.6, 3.0]}}}, "fastest_reaction_by_r²SCAN+rVV10_at_250_C": {"equation": "BuSH → SBu* + H*, by S–H scission", "sort": "scission of its S–H bond", "lengths_at_its_top_Å": {"S–H, parting": 1.4}, "bader_charge_of_the_gas's_atoms_at_its_end_e": -0.54, "reaction_energy_eV": {"r²SCAN+rVV10": -3.55, "rev-vdW-DF2": -3.14, "optB88-vdW": -3.02, "spread": "0.53 eV (15%)"}, "vibrations": "calculated", "log10_prefactor_per_second_at_250_C": 12.3}, "other_reactions": [{"equation": "BuSH → C₄H₉S* + H*, by C–H scission", "doubts": ["Some of these results are doubtful; see the notes after them."], "r²SCAN+rVV10": {"reaction_energy_eV": -2.51}, "notes_on_the_results": {"doubts": ["Its reaction energy is that of a lower form of the product, to which no way was calculated."]}}]}, "chlorinated Si₃N₄": {"cell": "1.50 nm², 141 atoms before the gas, 1×1 k-points and 510 eV", "whole_molecule": {"held_by": "no bond or hydrogen bond, going by distances", "shortest_distances_Å": {"its H to the face's Cl": 2.8}, "bader_charge_of_the_bound_molecule_e": 0.0, "binding_energy_eV": {"r²SCAN+rVV10": -0.37, "rev-vdW-DF2": -0.35, "optB88-vdW": -0.49, "HSE06-D3(BJ)": -0.43, "ωB97M-V": -0.42, "spread": "0.14 eV (38%)"}, "vibrations": "calculated", "desorption": {"log10_rate_constant_per_second": {"r²SCAN+rVV10": ["at once", "at once", "at once"], "rev-vdW-DF2": ["at once", "at once", "at once"], "optB88-vdW": [11.9, 12.8, "at once"], "HSE06-D3(BJ)": [12.6, "at once", "at once"], "ωB97M-V": [12.7, "at once", "at once"]}}}, "fastest_reaction_by_r²SCAN+rVV10_at_250_C": {"equation": "Cl* + BuSH → SBu* + HCl", "sort": "condensation of its S–H with the face's Cl", "lengths_at_its_top_Å": {"Cl–Si, parting": 3.03, "H–S, parting": 1.35, "H–Cl, forming": 2.5, "S–Si, forming": 2.57}, "reaction_energy_with_the_by_product_in_the_gas_eV": {"r²SCAN+rVV10": 0.26, "rev-vdW-DF2": 0.22, "optB88-vdW": 0.15, "HSE06-D3(BJ)": 0.15, "ωB97M-V": 0.21, "spread": "0.11 eV (42%)"}, "desorption_barrier_of_the_by_product_eV": {"r²SCAN+rVV10": 0.23, "rev-vdW-DF2": 0.21, "optB88-vdW": 0.27, "HSE06-D3(BJ)": 0.24, "ωB97M-V": 0.21, "spread": "0.06 eV (26%)"}, "vibrations": "calculated", "log10_prefactor_per_second_at_250_C": 10.8}}}, "inhibitor_layers": {"Ru(0001)": {"form": "a layer of C₄H₉S from BuSH, held by S–Ru bonds (BuSH → C₄H₉S* + ½ H₂)", "molecules_in_the_cell": 9, "molecules_per_nm2": 5.7, "height_Å": 7.7, "bonds_to_the_face": {"S–Ru": {"for_each_molecule": 2.8, "mean_Å": 2.37}}, "share_of_the_face_hidden_from_above": 0.99, "widest_opening_from_above_Å": 0.2, "widest_opening_with_one_missing_Å": 2.3, "energy_of_adding_the_first_eV": {"r²SCAN+rVV10": -2.93, "rev-vdW-DF2": -2.64, "optB88-vdW": -2.6, "spread": "0.33 eV (11%)"}, "loss_by_heat": {"equation": "C₄H₉S* → C₄H₉* + S*", "doubts": ["Some of these results are doubtful; see the notes after them."], "reaction_energy_eV": {"r²SCAN+rVV10": 0.16, "rev-vdW-DF2": 0.11, "optB88-vdW": 0.09, "spread": "0.07 eV (44%)"}, "vibrations": "calculated and estimated", "log10_rate_of_crossing_its_top_per_molecule_per_second": {"r²SCAN+rVV10": [4.7, 6.3, 7.4], "rev-vdW-DF2": [5.4, 6.8, 7.8], "optB88-vdW": [5.0, 6.5, 7.6], "spread": [0.7, 0.5, 0.4]}, "notes_on_the_results": {"doubts": ["By r²SCAN+rVV10 at 250 °C its product mostly falls back, so its rate of crossing is an upper limit on its decomposing by this path.", "In C₄H₉S* → C₄H₉* + S* nothing was followed to the gas. Its products were reached by no joined path, and may still lie far above their lowest places. So the molecule may decompose nearly as fast as it crosses that top.", "Its reaction energy is that of a lower form of the product, to which no way was calculated.", "The layer is crowded, in that its weakest molecule gains 1.0 eV less than a lone one in r²SCAN+rVV10. Any one molecule's loss can relieve that, so a fast loss may only thin the layer.", "Some states of C₄H₉S* → C₄H₈ + SH* were found at another of the layer's molecules than its first path, so the atoms that are listed for those may be a bystander's."]}}, "loss_by_H₂": {"equation": "C₄H₉S* + H₂ → BuSH + H*", "doubts": ["Some of these results are doubtful; see the notes after them."], "note": "In r²SCAN+rVV10 its top is crossed far faster than this, and the rate is set by the escape of what leaves.", "reaction_energy_with_the_by_product_adsorbed_eV": {"r²SCAN+rVV10": 0.46, "rev-vdW-DF2": 0.58, "optB88-vdW": 0.65, "spread": "0.19 eV (41%)"}, "reaction_energy_with_the_by_product_in_the_gas_eV": {"r²SCAN+rVV10": 1.57, "rev-vdW-DF2": 1.49, "optB88-vdW": 1.74, "spread": "0.25 eV (16%)"}, "vibrations": "calculated", "log10_rate_per_molecule_per_second": {"r²SCAN+rVV10": [-9.5, -5.2, -2.9], "rev-vdW-DF2": [-7.8, -4.5, -2.4], "optB88-vdW": [-10.8, -6.9, -4.3], "spread": [3.0, 2.4, 1.9]}, "notes_on_the_results": {"doubts": ["Another proposed path, which might be lower, came to nothing in DFT.", "A stretch of its way has no located saddle, and a higher one may lie there.", "Its saddle is very loose, or another motion's.", "This is of H₂'s binding. No bound state of the whole molecule was found.", "The layer is crowded, in that its weakest molecule gains 1.0 eV less than a lone one in r²SCAN+rVV10. Any one molecule's loss can relieve that, so a fast loss may only thin the layer."]}}}, "chlorinated Si₃N₄": {"no_layer": "No layer was built, since by r²SCAN+rVV10 the whole molecule leaves within a second even at 100 °C, and no reaction that was found would leave a lasting product within an hour at 1 kPa and up to 400 °C."}}, "precursor_on_a_full_layer": {"Ru(0001)": {"note": "These take the layer as given, though r²SCAN+rVV10 doesn't show it to stay at 150 or 250 or 350 °C.", "not_searched": ["The clean face's reaction Ru(EtCp)₂ → Ru(EtCp)* + EtCp* wasn't searched here."], "whole_molecule": {"held_by": "no bond or hydrogen bond, going by distances", "shortest_distances_Å": {"its H to an inhibitor's H": 2.16}, "height_of_its_Ru_above_the_undisturbed_layer's_highest_heavy_atom_Å": 3.6, "bader_charge_of_the_bound_molecule_e": 0.01, "binding_energy_eV": {"r²SCAN+rVV10": -0.57, "rev-vdW-DF2": -0.49, "optB88-vdW": -0.75, "spread": "0.26 eV (46%)"}, "vibrations": "estimated", "desorption": {"log10_rate_constant_per_second": {"r²SCAN+rVV10": [12.7, "at once", "at once"], "rev-vdW-DF2": ["at once", "at once", "at once"], "optB88-vdW": [10.7, 12.1, 13.1]}}}}}, "comparison": {"about": "These are calculated steps on ideal slabs, and no forecast of whether or where a film grows, even where the methods agree. A rule that we built on such steps called 22 of 50 published cases of selective deposition rightly (44%), where always saying “no selectivity” gets 25. What follows comes from the same states as the rates above. The precursor's uptake is how often an empty site gains it for at least a second. Where the bound molecule stays that long, every collision is assumed to count, less any that a calculated saddle before that state turns back. Otherwise it's the collisions times the chance of its likeliest reaction that leaves its central atom there. It has a range where a product can fall back or carry that atom off, or where the whole molecule, if it ignored its neighbours, would fill most sites but leaves within a second, as the further step that uses that state up takes a second or no time. Where r²SCAN+rVV10 has a by-product leave within that second, its calculated exit is the further step, and gives no range. By our own criterion the inhibitor stays where a lone molecule takes the layer's form within 100 s at 100 Pa, and then can't return to the gas within a second. A form that loses an H to a metal, or an acidic one to a bare metallic nitride's N or a metal's adsorbed O (whose hop to the metal is assumed), stays instead unless it's over 0.2 eV uphill in free energy, with that H adsorbed or gone as H₂ at 0.1 Pa, and always where we lack the H's energy. The layer is then taken to be complete, unless heat removes one of its molecules, or takes one over the top of a scission on a metal (other than a β hydrogen's), within a second, which may only thin it, and the precursor then has no rate. Nor has it where a form that wouldn't last crosses such a top, or loses one of two fragments other than H, sooner than it returns to the gas. Otherwise, where no form stays the surface is taken to be clean, though a few molecules may still break there, and where only another form does, whose layer wasn't calculated, the precursor has no rate. A layer is full by our own cut-off on what a further molecule gains, and a missing molecule's site is as it was before the inhibitor came. Further bonds, cross-links and reactions of a molecule's leftover ligands are left out, and only a few sorts of loss were searched. A form that has given off a by-product is assumed not to return, though on a hydroxylated oxide it might, by taking a neighbouring OH's proton.", "the_inhibitor's_fate": {"Ru(0001)": {"r²SCAN+rVV10": ["thins or decomposes", "thins or decomposes", "thins or decomposes"], "rev-vdW-DF2": ["thins or decomposes", "thins or decomposes", "thins or decomposes"], "optB88-vdW": ["thins or decomposes", "thins or decomposes", "thins or decomposes"]}, "chlorinated Si₃N₄": {"r²SCAN+rVV10": ["reacts too slowly to stay", "reacts too slowly to stay", "reacts too slowly to stay"], "rev-vdW-DF2": ["reacts too slowly to stay", "reacts too slowly to stay", "reacts too slowly to stay"], "optB88-vdW": ["reacts too slowly to stay", "reacts too slowly to stay", "reacts too slowly to stay"], "HSE06-D3(BJ)": ["reacts too slowly to stay", "reacts too slowly to stay", "reacts too slowly to stay"], "ωB97M-V": ["reacts too slowly to stay", "reacts too slowly to stay", "reacts too slowly to stay"]}}, "at_250_C": {"the inhibitor": "By r²SCAN+rVV10, on Ru(0001) the inhibitor thins or decomposes, and on chlorinated Si₃N₄ it reacts too slowly to stay. On Ru(0001) heat breaks up a better-held molecule of the layer in very roughly 10^-6 s (C₄H₉S* → C₄H₉* + S*, +0.2 eV), though its fragments may rejoin. What that leaves can differ from the calculated gap.", "without the inhibitor": "By r²SCAN+rVV10, on Ru(0001) the precursor binds by 3.2 eV and stays, and is assumed to be taken up at every collision, which is an upper limit, as any barrier on its way in is left out. On Ru(0001) its bound state already has a bond far longer than in the gas, and so is partly reacted. On chlorinated Si₃N₄ the precursor's uptake isn't known here. On chlorinated Si₃N₄ a reaction whose path wasn't found could be faster."}}}